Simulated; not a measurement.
{"title": "NF₃ breaking the last Si–O back bond of (*O)SiF₃, on amorphous SiO₂ with 4.1 F per nm² (after 2 HF), at site 1", "sort": "cleavage of the last back bond", "process": "chemical etching, by neutral molecules or atoms in a vacuum, with no ions, light or solvent", "equation": "(*O)SiF₃ + NF₃(g) → *ONF₂ + SiF₄(g)", "notation": "A star marks an atom that is bound to the rest of the solid, a dot a dangling bond, and (g) one molecule or atom in the gas.", "surface": "amorphous SiO₂ with 4.1 F per nm². The surface had already been through (*O)₃SiF + HF(g) → (*O)₂SiF₂ + *OH. Then came (*O)₂SiF₂ + HF(g) → (*O)SiF₃ + *OH. Each earlier step gave the lowest such product that a search found, whatever its barrier. The values are those of this slab's site 1 alone, and a glass's other sites can differ widely, even with the same formula.", "molecules": ["NF₃, nitrogen trifluoride"], "series": [{"series": "A molecule breaks one of a surface atom's bonds (the proton's relay: none; the surface: amorphous SiO₂ with 4.1 F per nm²; the site: 1; the bond: to *O (a back bond); the atom's end groups: F₃; the atom's bonds to the solid: 1; the earlier steps: 2 × HF)", "what_changes": "the etchant", "here": "NF₃"}, {"series": "A molecule breaks one of a surface atom's bonds (the etchant: NF₃; the proton's relay: none; the atom's end groups: F₃; the atom's bonds to the solid: 1; the earlier steps: 2 × HF; the kind of bond: one to the solid)", "what_changes": "the surface and its site", "here": "amorphous SiO₂ with 4.1 F per nm²; site 1; (*O)SiF₃; bond to *O (a back bond)"}, {"series": "A molecule breaks one of a surface atom's bonds (the etchant: NF₃; the proton's relay: none; the surface: amorphous SiO₂ with 4.1 F per nm²; the site: 1; the atom's end groups at first: F; the kind of bond: one to the solid; the earlier steps' gas: HF)", "what_changes": "the number of earlier steps on that atom", "here": "2, (*O)SiF₃, bond to *O (a back bond)"}], "method": {"slab": "The slab was cut from a glass that the learned potential PET-MAD-S 1.6 quenched from the melt, and that r²SCAN+rVV10 relaxed to zero stress. Its lower part is held, and the cut bonds there are capped with H or OH. That potential chose which silanols to condense, and annealed the top, and r²SCAN+rVV10 then chose among several forms. F took the place of every silanol's OH, and one Si bears two. For this record DFT relaxed all but the 34 held atoms of the slab's 99 (Si₂₉H₈O₅₄F₈), in a periodic cell of 12.05 by 12.04 Å at 91° (1.45 nm²) that is 25 Å high. The cell's sides and the held atoms' places were set beforehand, with our DFT code, another plane-wave PAW code.", "dft": "Plane-wave PAW DFT in VASP 6.6.1, with a cutoff of 500 eV, the Γ point alone, Gaussian smearing of 0.01 eV and a dipole correction. Each gas is one molecule in a box, at the same cutoff. The PAW datasets are VASP's F_GW_new, H_GW, N_GW_new, O_GW_new and Si, whose projectors are applied in real space on slabs. Structures were converged on r²SCAN+rVV10's own forces, to 0.03 eV/Å unless a doubt says otherwise, by our optimiser, in which a learned potential only chooses the next point. Each energy is then a single point from a fresh start, with its total moment held at a whole number. Where a closed shell on a slab had orbitals that polarise easily, or a narrow gap, a start with opposed moments was tried too, and a triplet if that won, if the gap was narrow or, in r²SCAN+rVV10, if one atom had filled and empty levels close together. A molecule with a small gap was tried at other total moments. Other methods began from r²SCAN+rVV10's moments, and on a slab kept an open shell's total. The lowest state is given, and that search can miss a lower one. The values in HSE06-D3(BJ), rev-vdW-DF2 and RPBE are such single points on r²SCAN+rVV10's structures, and not those methods' own minima or saddles. RPBE has no dispersion term, so can put a state that dispersion binds, as it does a large adsorbed molecule, far too high. Short launches in RPBE start each run, seed its spins, and print the charges of r²SCAN+rVV10's orbitals, which they then hold still. Their energies and forces, of which VASP can warn, aren't used. HSE06's exact exchange is on VASP's coarser grid (PRECFOCK = Fast), which by an estimate puts about 1% of such cases off by 0.02 to 0.05 eV, or over 10% of a small value.", "search": "Paths were searched with the potential PET-MAD (PET-MAD-S 1.6, learned from r²SCAN without spin), with D3(BJ) added. From 1 choice of reacting atoms it relaxed 112 poses with the bonds half made, tried to climb from 16 of them to saddles, and drove the bonds from 10 other starts, and found 3 paths, repeats included. 2 of the lowest paths were then tried in DFT. A path, or another reaction altogether, may exist. Beside those counts, a second search from 40 new starts, with another learned potential, offered DFT no further path. Paths that begin after some other reaction were refused. That was so for 4 of the first search's tries, so another reaction may come first. The lowest product was also sought by a second search, from new starts. DFT also relaxed an adsorbed form that an earlier search had met on this surface, for this step or another. That gave the adsorbed complex. A further try sought open lines along which to lead the etchant to the bond, but none looked promising in PET-MAD, so DFT followed none.", "zero_point_terms": "They are harmonic, from the vibrations of 10 atoms at and around the reacting bonds, with all the others held. DFT's are from central differences of 0.03 Å, which soften the turning of an X–H, so that a free H₂'s or HF's reads up to about 200i cm⁻¹. "}, "known_errors": ["Where 17 saddles from the same search were set against experiments, mostly for small molecules on silicon and metals, r²SCAN+rVV10's energy from the gas was off by 0.38 eV on average (70% of their mean size), and too low in 16. Against seven measured activation energies of eliminations from silanes, halodisilanes and germanes in the gas, r²SCAN+rVV10 with zero-point terms was off by 0.18 eV on average (8%), and missed our mark on the changes between like reactions (0.28 eV off, or about 100% of their mean size). On those molecules ωB97M-V (7%) and CCSD(T) (5%) met our marks. The highest step of one atom's removal didn't predict the measured activation energies of eight whole etches of Si and SiO₂, and missed our mark. Three of those, all by halogens or their atoms, had a stage for which no path to a stable product was found, and the other five were off by 0.8 eV on average (about 80%). These checks, and any counts of repeated searches, are from calculations in our DFT code, another code. The quickest 26 of 28 steps that were searched afresh in both codes had the same sort of outcome, though in one a search found only a part of the path. Their r²SCAN+rVV10 barriers and other energies differed by a mean 0.018 eV (under 2%), and by at most 0.05 eV but for two reaction energies (0.13 and 0.28 eV), whose searches probably found different products. The other 2 weren't compared.", "In a random 44 steps with a whole barrier, a harder search from another seed moved that by a mean 0.04 eV (3%), and lowered no highest saddle by over 0.05 eV, but in two it found only a barrier 0.3 or 0.5 eV (5 or 48%) higher. Of eight with a partial or stray path, it lowered one by 1.05 eV (75% of those barriers' mean). Of 11 with no barrier, it gave a saddle in one. ", "Energies are electronic ones, extrapolated to no smearing, with no zero-point, thermal or entropy terms and no spin–orbit coupling. They hold for this slab and coverage, and the slab's size wasn't varied for this case.", "A surface that earlier steps prepared may not be in its lowest form. "], "doubts": ["In this step both of the molecule's halves form new bonds. A step in which one atom is taken and the rest escapes as a radical wasn't searched, and may be easier."], "reacting_bonds": {"mechanism_searched": "The reacting Si atom gains F, and the O atom from which it parts gains NF₂.", "where_the_product's_search_began": "directly", "bonds_to_form": ["Si74–F101", "O63–N100"], "bonds_to_break": ["F101–N100", "Si74–O63"]}, "outcome": "No path for this step was found, so the barrier is unknown. The search ended thus: “It reacted in another way first.” The product is the lowest that a separate search with the potential found, relaxed by DFT.", "values": [{"quantity": "barrier", "definition": "No path was found.", "eV": null}, {"quantity": "adsorption energy", "definition": "The energy of the adsorbed complex less that of the reactants apart. It's negative where the gas binds, before it reacts. Only places near the reacting sites were searched.", "eV": {"r²SCAN+rVV10": -0.31, "HSE06-D3(BJ)": -0.17, "rev-vdW-DF2": -0.21, "RPBE": 0.28}, "agreement": "The slab's 3 methods with dispersion agree on the sign, and span 0.14 eV, or 45% of r²SCAN+rVV10's value. RPBE, without dispersion, has the opposite sign to r²SCAN+rVV10.", "zero_point_term_to_add_eV": {"r²SCAN+rVV10": 0.02}}, {"quantity": "reaction energy", "definition": "The energy of the products apart less that of the reactants apart. It's negative where the step releases energy.", "eV": {"r²SCAN+rVV10": -0.32, "HSE06-D3(BJ)": -0.23, "rev-vdW-DF2": -0.41, "RPBE": -0.61}, "agreement": "The slab's 3 methods with dispersion agree on the sign, and span 0.18 eV, or 56% of r²SCAN+rVV10's value. RPBE, without dispersion, has the same sign as r²SCAN+rVV10.", "zero_point_term_to_add_eV": {"r²SCAN+rVV10": 0.0}}], "states": {"about": "All of these are r²SCAN+rVV10's, unless a key names another method. An atom's number is its place in the cell, and a bonded neighbour is any atom within about 1.3 times the sum of the covalent radii, which at a saddle can be a mere contact. Energies count from the surface before the step, with any arriving gas far away. A slab's gap and edges are those of the whole thin slab at its k-points, surface states and underside included, so they aren't the material's own. Where a molecule has no bound empty level, its LUMO is a state of its box. The dipole is the whole cell's, and is positive where its positive end is on top. Bader's charges are from VASP's smooth valence density, in basins that critic2 found, and in tests lay up to 0.23 e from those of our DFT code (about 6% of Si's, and 10% of H's). ", "in_order": [{"state": "the surface before the step", "is": "a minimum", "lengths_Å": {"Si74–O63": 1.6}, "bonded_neighbours_Å": {"O63": "Si74 1.60, Si48 1.61", "Si74": "F98 1.56, F96 1.57, F94 1.57, O63 1.60"}, "bader_charges_e": {"O63": -1.62, "Si74": 3.29}, "gap_eV": {"r²SCAN+rVV10": 6.56, "HSE06-D3(BJ)": 7.71}, "band_edges_from_the_vacuum_eV": {"r²SCAN+rVV10": {"highest_filled": -8.7, "lowest_empty": -2.14}, "HSE06-D3(BJ)": {"highest_filled": -9.67, "lowest_empty": -1.96}}, "dipole_e_Å": -0.75, "angles_deg": {"Si74–O63–Si48": 145}}, {"state": "the arriving gas", "is": "a molecule of NF₃", "lengths_Å": {"F101–N100": 1.38}, "bonded_neighbours_Å": {"N100": "F103 1.38, F102 1.38, F101 1.38", "F101": "N100 1.38"}, "bader_charges_e": {"N100": 0.9, "F101": -0.3}, "homo_lumo_gap_eV": {"r²SCAN+rVV10": 8.01, "HSE06-D3(BJ)": 9.67}}, {"state": "the adsorbed complex", "is": "a minimum off the path, the lowest that was found with the gas whole, which may lie at another site", "energy_eV": -0.31, "lengths_Å": {"F101–N100": 1.39, "F101–F94": 2.87, "N100–F91": 2.96}, "bonded_neighbours_Å": {"F91": "Si71 1.58", "F94": "Si74 1.57", "N100": "F103 1.37, F101 1.39, F102 1.39", "F101": "N100 1.39"}, "bader_charges_e": {"F91": -0.84, "F94": -0.84, "N100": 0.9, "F101": -0.31, "sum over the atoms from the gas": -0.01}, "gap_eV": {"r²SCAN+rVV10": 6.57, "HSE06-D3(BJ)": 7.72}, "dipole_e_Å": -0.73}, {"state": "the surface after the step", "is": "a minimum", "lengths_Å": {"O63–N100": 1.35}, "bonded_neighbours_Å": {"O63": "N100 1.35, Si48 1.69", "N100": "O63 1.35, F102 1.39, F103 1.46"}, "bader_charges_e": {"O63": -0.91, "N100": 0.73}, "gap_eV": {"r²SCAN+rVV10": 6.06, "HSE06-D3(BJ)": 7.52}, "band_edges_from_the_vacuum_eV": {"r²SCAN+rVV10": {"highest_filled": -8.8, "lowest_empty": -2.74}, "HSE06-D3(BJ)": {"highest_filled": -9.78, "lowest_empty": -2.26}}, "dipole_e_Å": -1.02}, {"state": "the leaving gas", "is": "a molecule of SiF₄", "lengths_Å": {"Si74–F101": 1.56}, "bonded_neighbours_Å": {"Si74": "F98 1.56, F96 1.56, F94 1.56, F101 1.56", "F101": "Si74 1.56"}, "bader_charges_e": {"Si74": 3.3, "F101": -0.82}, "homo_lumo_gap_eV": {"r²SCAN+rVV10": 10.5, "HSE06-D3(BJ)": 11.51}}]}, "structures": {"about": "Positions in Å of the reacting groups and the atoms that hold them, with the vacuum along +z. The minima and saddles are r²SCAN+rVV10's. The slab is periodic in its plane, so two bonded atoms may be printed a cell apart.", "the surface before the step": "Si48 7.52 2.56 11.96; O63 6.77 3.26 13.20; Si74 5.41 3.32 14.04; F94 4.49 2.10 13.68; F96 4.63 4.62 13.65; F98 5.68 3.37 15.57", "the surface after the step": "Si48 7.54 2.55 11.90; O63 6.76 3.32 13.18; N100 5.42 3.13 13.17; F102 4.91 4.38 13.48; F103 5.18 2.44 14.43"}, "notes_on_the_results": {"doubts": ["This is one patch of 1.5 nm² of one glass, whose sites differ from each other and from other patches'. It has strained small rings, and hollows about 5 Å deep. Its highest filled level lies at its back."]}, "run_times": ["search for the lowest product with the learned potential PET-MAD and D3(BJ), 3 runs (97 to 103 atoms): 431 to 794 s each on 16 vCPUs (AMD EPYC, Intel Xeon).", "r²SCAN+rVV10 relaxation in VASP, with the learned potential PET-MAD choosing the steps (95 atoms): 599 s on 16 vCPUs (AMD EPYC).", "r²SCAN+rVV10 single point in VASP, after a rough start in RPBE, 25 runs (95 to 103 atoms): 178 to 716 s each on 32 vCPUs (AMD EPYC, Intel Xeon).", "r²SCAN+rVV10 relaxation of a molecule in VASP, with the learned potential PET-MAD choosing the steps, 4 runs (2 to 5 atoms): 70 to 192 s each on 8 vCPUs (AMD EPYC).", "r²SCAN+rVV10 single point of a molecule in VASP, after a rough start in RPBE, 4 runs (2 to 5 atoms): 82 to 182 s each on 8 vCPUs (AMD EPYC).", "r²SCAN+rVV10 relaxation in VASP, with the learned potential PET-MAD choosing the steps, 22 runs (97 to 103 atoms): 267 to 1,099 s each on 32 vCPUs (AMD EPYC, Intel Xeon).", "relaxations with the learned potential PET-MAD and D3(BJ) (99 atoms): 539 s on 8 vCPUs (AMD EPYC).", "search for the step's paths with the learned potential PET-MAD and D3(BJ), 2 runs (103 atoms): 3,184 to 3,900 s each on 16 vCPUs (AMD EPYC).", "starts for a second search with the learned potential PET-MAD and D3(BJ), 2 runs (103 atoms): 328 to 447 s each on 8 vCPUs (Intel Xeon).", "searches for saddles and their ends with a learned potential, and not DFT, 2 runs (103 atoms): 63 to 334 s each on one shared H100.", "r²SCAN+rVV10 search for saddles and their ends in VASP, with the learned potential PET-MAD choosing the steps, 2 runs (103 atoms): 16,748 to 26,118 s each on 32 vCPUs (AMD EPYC).", "first guesses at the step's saddles with the learned potential PET-MAD and D3(BJ) (103 atoms): 413 s on 16 vCPUs (Intel Xeon).", "relaxations with a learned potential, and not DFT (98 atoms): 29 s on one shared H100.", "checks of the proposed structures with the learned potential PET-MAD and D3(BJ) (103 atoms): 60 s on 8 vCPUs (AMD EPYC).", "rev-vdW-DF2 single point of a molecule in VASP, after a rough start in RPBE, 2 runs (4 to 5 atoms): 32 to 37 s each on 8 vCPUs (AMD EPYC).", "RPBE single point of a molecule in VASP, after a rough start in RPBE, 2 runs (4 to 5 atoms): 15 to 19 s each on 8 vCPUs (AMD EPYC).", "HSE06-D3(BJ) single point of a molecule in VASP, after a rough start in RPBE, 2 runs (4 to 5 atoms): 27 to 32 s each on 8 vCPUs (AMD EPYC).", "rev-vdW-DF2 single point in VASP, after a rough start in RPBE, 3 runs (98 to 103 atoms): 153 to 205 s each on 16 vCPUs (AMD EPYC).", "RPBE single point in VASP, after a rough start in RPBE, 3 runs (98 to 103 atoms): 97 to 212 s each on 16 vCPUs (AMD EPYC, Intel Xeon).", "HSE06-D3(BJ) single point in VASP, after a rough start in RPBE, 3 runs (98 to 103 atoms): 412 to 653 s each on 32 vCPUs (AMD EPYC, Intel Xeon).", "r²SCAN+rVV10 force constants by finite differences in VASP, 5 runs (98 to 103 atoms): 1,515 to 3,477 s each on 32 vCPUs (AMD EPYC, Intel Xeon).", "r²SCAN+rVV10 force constants by finite differences in VASP, 2 runs (4 to 5 atoms): 621 to 644 s each on 8 vCPUs (AMD EPYC).", "search for open lines to the bond with the learned potential PET-MAD and D3(BJ) (103 atoms): 1,133 s on 16 vCPUs (AMD EPYC)."]}